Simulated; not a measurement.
{"formula": "CdBeS2", "space_group": "Pmc2_1", "property": "barrier to an atom's migration", "of": {"atom": "S", "mechanism": "interstitial", "path": "the easiest"}, "method": {"name": "HSE06 in a supercell, on paths from nudged elastic bands in the learned potential PET-MAD", "program": "The DFT code, with UPET 0.3.1 and ASE 3.30 for the paths", "known_error": "In our tests on 21 barriers of charged defects in insulators, nearly all of them vacancies, HSE06 missed the measured one by 0.16 eV on average and was too low in 17, where r²SCAN missed by 0.13 eV; none of those defects was neutral."}, "notes": ["The barrier is the least energy, above the lowest form of one isolated interstitial, at which the hops that were found join into an endless path. The energy to make the interstitial, its binding to other defects, and zero-point motion are left out.", "The supercell has 48 atoms and repeats every 9.1 Å, with the crystal's lattice held. The supercell is neutral, but its interstitial may pass charge to the crystal's bands, and a real one may be charged. The lattice is r²SCAN's, and HSE06's own could give another barrier.", "The potential's own figures, the hops' lengths, the neighbours at the saddle and the size corrections come from structures that the learned potential PET-MAD relaxed and DFT didn't. The potential was trained on r²SCAN.", "Each energy has its own size correction, for the strain between the defect and its periodic copies, which the potential finds in a cell of 288 atoms.", "HSE06 samples the supercell's whole zone with one special k-point.", "For such a defect a potential can be much farther from DFT than for a simple ion in a salt.", "An element's sites are numbered in the order in which the structure lists them.", "The search follows a limited number of forms and hops, and can miss a lower path.", "Fixed settings of the search for hops, unless a run says otherwise: BFGS relaxes the defect's forms to 0.015 eV/Å or for 150 steps, whichever comes first. Each hop is first relaxed halfway along, in up to 5 of the roomiest ways past the atoms in between. Only hops that may bear on a barrier, and a few more, get a band, by one of those ways. Another way gets one only if its middle lies below that band's top, so a lower way can be missed. A band starts with 5 to 9 images between its ends, and has springs of 1 eV/Å² and the improved tangent. FIRE moves it to 0.3 eV/Å or for 25 steps, and then, with its top image climbing and looser limits for the others, to 0.04 eV/Å or for 80 steps. A band that passes a resting place is split there. A top image that hasn't settled is then moved on its own, by BFGS. A hop is given up if its ends relax to other places, if over 0.12 eV/Å is left on its top image, or if an atom jumps over 2.2 Å between images. In a larger cell BFGS relaxes each form and saddle to 0.01 eV/Å or for 110 steps, with a saddle kept from moving along its unstable mode, or along its band if none is found. It counts as lost there if its fastest atom's distance to one of its 4 nearest neighbours changes by over 0.3 Å. Any band still running 120 minutes into the search is stopped, and so is any relaxation at 180 minutes.", "Fixed settings of the denser bands in PET-MAD: up to 12 hops that still have no saddle, and may decide the easiest path or the barrier that was asked for, get such bands from two starts, and keep the lower. Those have 7 to 35 images between their ends, whatever number the run has set, and springs of 5 eV/Å². FIRE moves them whole for up to 250 steps, and only then do their top images climb, by BFGS. They are given up 220 minutes into the search, and in this potential the search's other two limits on time are 180 minutes longer than usual.", "Fixed settings of DFT's correction of a hop: it takes up to 10 quasi-Newton steps, which start from the potential's force constants and move no atom over 0.2 Å. They end once the next is predicted to change the energy by under 0.02 eV, or 0.06 after the last that is allowed, and that change is added. A saddle whose first forces reach 0.15 eV/Å (rms) is also tested by a step off it, if any step is left. HSE06 takes its own such steps after the semilocal functional's, from that one's geometry and force constants wherever it has settled the cell.", "The remaining notes are on the crystal's structure and ground state.", "The gap in r²SCAN is typically 20 to 30% too narrow, by our tests."], "caution": "Some of these results are doubtful; see the notes after them.", "values": {"barrier_eV": 0.68, "path_crosses_the_crystal": "along a", "hops_calculated_in_DFT": [{"between": "two like forms of the interstitial", "atoms_move_by_Å": [1.56, 1.2, 1.2], "saddle_above_the_lowest_form_eV": 0.68}], "neighbours_of_the_atom_that_moves_farthest": {"at_the_limiting_saddle": "1 Be at 1.95 Å and 2 S at 2.42 Å", "nearest_other_atom_there": "Cd at 3.04 Å", "nearest_Be_there_had_they_not_moved": "1.60 Å"}, "size_correction_in_the_barrier_eV": -0.05, "by_the_learned_potential_alone": {"barrier_eV": 0.67, "energies_along_the_limiting_hop_without_size_correction_eV": [0.0, 0.02, 0.38, 0.72, 0.4, 0.05, 0.0], "limiting_hop_bows_by_Å": 0.1}}, "structure": {"cell": {"a": 3.695, "b": 6.698, "c": 6.224}, "sites": [["Cd", "2a", 0, 0.1755, 0], ["Be", "2b", 0.5, 0.3453, 0.4942], ["S", "2a", 0, 0.193, 0.4058], ["S", "2b", 0.5, 0.3787, 0.8335]], "relaxed_in": "r²SCAN", "starting_structure": "a calculated one from the Alexandria database"}, "ground_state": {"method": "r²SCAN", "program": "dft", "energy_above_hull_meV_per_atom": 63, "magnetic_order": "none"}, "notes_on_the_results": {"notes": ["As the potential relaxes it, without DFT, the interstitial is a pair of S atoms 2.14 Å apart, in place of one on a site of S1.", "For the interstitial and the saddle, DFT's energy is that of a structure which the potential relaxed and DFT didn't, since DFT's forces on it were already small.", "For comparison, r²SCAN by the DFT code puts the limiting saddle 0.61 eV above the same form of the interstitial, with the same correction for the cell's size, where HSE06 has 0.68. r²SCAN's forces were already small for the interstitial and the saddle, which it left as the potential had relaxed them.", "The interstitial and the saddle were both started with a spin, and ended with none.", "On the interstitial and the saddle as the potential had relaxed them, HSE06 found forces of 0.08 and 0.06 eV/Å (rms), for which the change from relaxing, under 0.02 eV, was only estimated.", "Of 19 candidate hops, the potential has a finished band for 7. The search dropped 1 of the 19 beforehand, for lying over about 5 eV halfway or for sliding to another resting place. With no correction for the cell's size, it has the limiting hop's top at 0.72 eV. The lowest hops that this calculation left to the potential are one in which 3 atoms move together, by 3.49, 1.20 and 1.20 Å, with its top at 1.43 eV; one in which 4 atoms move, but not in step, by 3.46, 3.43, 1.20 and 1.20 Å, at 1.56 eV; one in which 4 atoms move, but not in step, by 3.83, 3.46, 1.20 and 1.20 Å, at 2.00 eV. Those with no finished band include one in which 4 atoms move, by 4.74, 3.71, 1.20 and 1.20 Å, whose roughly relaxed middle lies at 1.04 eV.", "HSE06's barrier was sought only for the easiest path. In the semilocal functional, the easiest path takes 0.61 eV, and joining hops into one network in all three directions takes 1.66 eV, by a calculation that rests partly on structures which only the potential relaxed.", "In the supercell the potential has 0.72 eV for the saddle that limits its own easiest path, and on the same structures, with no atom moved, a second potential, PET-OMat, has 0.67 eV."]}, "run_times": {"this_property": ["HSE06 single point, 3 runs: from 8 s (8 atoms, 45 k-points) to 46 s (49 atoms, 1 k-point, spin-polarised) on 16 vCPUs (AMD EPYC), summing to 99 s.", "r²SCAN single point, 3 runs: from 6 s (8 atoms, 45 k-points) to 23 s (49 atoms, 1 k-point, spin-polarised) on 4 vCPUs, summing to 52 s.", "The learned potential PET-MAD, relaxations and nudged elastic bands for an interstitial's hops, then single points of the smaller cell in PET-OMat (49 atoms, at least 7 paths, minima and saddles relaxed again with 289 atoms): 48 min on 16 vCPUs (Intel Xeon).", "The learned potential PET-MAD, finite-difference Hessian to precondition DFT's steps, 2 runs (49 atoms): 39 to 41 s each on 4 vCPUs (AMD EPYC).", "Together these used 13 vCPU-hours."]}}